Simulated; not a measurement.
{"formula": "Ba2Mg2Ag", "space_group": "C2/c", "property": "Bader charges", "method": {"name": "r²SCAN, with Bader's analysis of the density", "program": "our DFT code", "known_error": "In our tests on over 100 crystals, our DFT code's and VASP's mean charges of an element differed by 0.01 e in the median, and by about 0.3 e at most, in perchlorates, where our DFT code's match a calculation with all the electrons."}, "notes": ["A Bader charge is not an oxidation state: in a salt it's usually smaller, and in an alloy it also counts how the atoms share the space.", "Our own script averages the atoms' charges, and gives any maximum of the density on a bond between two like atoms of a non-metal or metalloid to those atoms.", "Electrons between the atoms, as in an electride, count as an atom's unless the density has a maximum there."], "caution": "The crystal's structure or ground state is in some doubt; see the notes after the results.", "structure": {"cell": {"a": 12.447, "b": 7.495, "c": 8.038, "beta": 109.32}, "sites": [["Ba", "8f", 0.1647, 0.0814, 0.1395], ["Mg", "8f", 0.0848, 0.3856, 0.4555], ["Ag", "4e", 0, 0.693, 0.25]], "relaxed_in": "r²SCAN", "starting_structure": "a calculated one from the Alexandria database"}, "values": {"mean_charges_e": {"Ba": 0.97, "Mg": 0.19, "Ag": -2.31}, "mean_basin_volumes_Å3": {"Ba": 35.8, "Mg": 27.4, "Ag": 50.7}}, "ground_state": {"method": "r²SCAN", "program": "our DFT code", "energy_above_hull_meV_per_atom": 63, "magnetic_order": "ferromagnetic", "kind_of_order_is_decided_in_this_method": false}, "notes_on_the_results": {"notes": ["The remaining notes are on the crystal's structure and ground state.", "The magnetic order is undecided, since a rougher run with opposed spins, which are slight within the atomic spheres, ended near or below parallel spins and wasn't followed up. DFT often gives a metal weak moments that the real one lacks, so this one's may not be real."]}, "run_times": {"this_property": ["Our DFT code, r²SCAN single point with Bader charges (10 atoms, 288 k-points, spin-polarised): 92 s on 16 vCPUs (AMD EPYC)."]}}